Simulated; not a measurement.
{"formula": "HoMn12", "space_group": "I-4m2", "property": "electron–phonon coupling and superconductivity", "method": {"name": "An attempt at harmonic phonons and their coupling to the electrons by linear response in r²SCAN, without spin–orbit coupling, and then at the isotropic Eliashberg equations, with an assumed μ* of 0.13, the conventional value (arXiv:cond-mat/9604124), which we take at the phonons' root mean square energy", "program": "our DFT code", "known_error": "In our tests on 39 superconductors it gave 0.3 to 5.5 times the measured transition temperature, and typically 1.3 times, on 20 its λ was typically 1.5 times the value inferred from experiment, and a few metals that hardly superconduct, or don't, got transitions of up to 12 K, but no crystal in those tests has 4f moments."}, "notes": ["Spin fluctuations are left out, and if they are strong here they would lower the transition, or remove it. The 4f moments of Ho, which would break the pairs and could remove any transition, are left out.", "The remaining notes are on the crystal's structure and ground state.", "Ho is calculated as trivalent, with its 4f electrons held in the core, so their moment and levels are left out. Its PAW file is pslibrary's, regenerated with an added f projector that was set by agreement with VASP.", "r²SCAN can give a metal moments that are too large, or that the real one lacks, and can choose the wrong order.", "r²SCAN's large moments on Mn made several metals' volumes over 5% too large in our tests."], "caution": "The crystal's structure or ground state is in some doubt; see the notes after the results.", "values": {"electron_phonon_coupling_lambda": null, "superconducting_temperature_without_4f_moments_K": null}, "structure": {"cell": {"a": 9.043, "c": 5.031}, "sites": [["Ho", "2a", 0, 0, 0], ["Mn", "8h", 0.2463, 0.7463, 0.25], ["Mn", "8i", 0.2235, 0, 0.5275], ["Mn", "8i", 0.3516, 0, 0.036]], "relaxed_in": "r²SCAN", "starting_structure": "a measured one from the Crystallography Open Database"}, "ground_state": {"method": "r²SCAN", "program": "our DFT code", "energy_above_hull_meV_per_atom": 14, "magnetic_order_without_4f_moments": "antiferromagnetic", "kind_of_order_is_decided_in_this_method": false}, "notes_on_the_results": {"notes": ["No value is given. The ground state has moments, which a run in PBEsol didn't keep, and this calculation is of the crystal without them.", "The run for the linear response has 3.8 times as many states at the Fermi level as the ground state's, so its coupling could be that of another state. Relaxed again, its volume is 26.3% smaller, its atoms move by up to 0.22 Å and its space group becomes I4/mmm. The run's numbers follow all the same. They may be far off.", "Our DFT code relaxed the crystal again in r²SCAN, where its volume is 26.3% smaller, its atoms move by up to 0.22 Å and its space group becomes I4/mmm. Linear response gave its harmonic phonons and their coupling to the electrons, on a mesh that stands for a supercell 14 Å wide. The electrons' smearing of 0.4 eV, with which the phonons were calculated, can hide a weak charge-density wave. For the sums over the Fermi surface, the phonons and their coupling were interpolated onto a much denser mesh.", "Coupling: λ = 0.98, with 1.32 states per eV per atom at r²SCAN's Fermi level. The phonons that couple have a logarithmic mean of 22.2 meV and a root mean square of 24.9 meV, so λ⟨ω²⟩ = 604 meV². That product goes inversely as the mass of the atoms that move, so it weighs light atoms most, and compares the strength of scattering only between crystals of like masses. The highest phonon is 43.5 meV.", "Phonons under 22.4 meV give half of λ. By wavevector, the 45% of the zone that couples most strongly gives half. The three lowest of the 39 branches give 8%. By the atoms that move, Ho gives 0.07 and Mn gives 0.90.", "Transition: the isotropic Eliashberg equations give 14.6 K with an assumed repulsion of μ* = 0.13 at the phonons' root mean square energy, 17.6 K with 0.10 and 11.8 K with 0.16. McMillan's formula gives 14.7 K, and Allen and Dynes's 15.5 K.", "The anisotropic equations, which let the gap vary over the Fermi surface as it can in a clean crystal, and follow the density of states away from the Fermi level, give 14.6 K. At a quarter of that temperature, the middle 90% of the states at the Fermi level have gaps of 2.19 to 2.68 meV, a spread of 20% of their mean.", "The coupling makes the electrons 1 + λ = 1.98 times as heavy, and with that their heat capacity over the temperature is γ = 79.90 mJ/(mol K²) per formula unit. The bands alone give a plasma energy of E = 3.2 eV and a Fermi speed of v = 0.19 × 10⁶ m/s, in the mean over directions. Without defects, the London penetration depth is then ħc√(1 + λ)/E = 86 nm. Mitrović's fit gives a superconducting gap of Δ = 2.41 meV for the isotropic transition, and so a coherence length of ħv/(πΔ(1 + λ)) = 8.24 nm.", "With an eighth of the points on the mesh for the Fermi surface, λ comes out within 1%, and the transition within 0.1 K. The density of states on the mesh for the Fermi surface is 4% above the converged one, so λ is probably about as much too high. The figure that is given for the states at the Fermi level is the converged one, and not the mesh's. The phonons' own mesh wasn't refined. The phonons were calculated directly at none of the wavevectors that would double the primitive cell, so an instability there could be missed.", "The remaining notes are on the crystal's structure and ground state.", "Its volume ends 18% larger than in the measured structure from which it began, which is beyond the usual error.", "The crystal's relaxation began in space group I4/mmm with 13 atoms in the primitive cell, and didn't keep that symmetry.", "The magnetic order is undecided, since the runs disagree on how the lowest states rank.", "Against the structure on which the magnetic orders were first compared, the lowest one's relaxation strains the crystal by up to 1.9% and shifts atoms by up to 0.18 Å."]}, "run_times": {"this_property": ["Our DFT code, r²SCAN single point (13 atoms, 45 k-points): 12 s on 4 vCPUs (Intel Xeon).", "Our DFT code, r²SCAN relaxation, 3 runs (13 atoms): from 10 s (256 k-points, 5 steps) to 28 s (648 k-points, 4 steps) on 16 vCPUs, summing to 62 s.", "Our DFT code, r²SCAN DFPT electron–phonon coupling with its ground state, Boltzmann resistivity and Eliashberg equations (13 atoms, 6×6×6 k-mesh, 3×3×3 q-mesh, 18×18×18 fine k- and q-mesh): 47 min on 60 vCPUs (Intel Xeon).", "Together these used 47 vCPU-hours."]}}